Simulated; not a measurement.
{"formula": "Zr4PdAg", "space_group": "P4/mmm", "property": "orbital make-up of the electronic states", "method": {"name": "r²SCAN, with Löwdin's projections of the states", "program": "our DFT code", "known_error": "In our tests on 61 crystals, our DFT code and VASP agreed within 0.05 eV on a centre and 1 point on a share nine times in ten, but another choice of orbitals often changes a share by 10 to 60% of itself, and typically moves a centre by 0.1 eV, or by 0.3 for an early metal's d and 0.7 for a metal's p."}, "notes": ["Our DFT code projects the states on free atoms' orbitals, made orthogonal by Löwdin's method, and our own script averages over energy, so counts and shares are approximate.", "A shell's centre is the mean energy of the middle 80% of its filled states, over all its element's atoms, and its marks are the means around their 10% and 90% points. Its count includes its share of the bonds, so a formally empty shell has one too.", "Energies are from the Fermi level, and states are counted down to −12 eV, or −17 for Zr 4d. A shell may have gaps between its marks, so its centre is a mean and needn't be a level. Weight in a distant band can pull a mark far out, and the centre too.", "Densities of states are of both spins, and are converged to about 5%, except beside narrow peaks and in dips. Those at the Fermi level are averaged over about 0.1 eV, so beside a steep edge they take in its tail.", "The rest of the states lies in shells that aren't named, such as most elements' outer s, or in no orbital, as between the atoms. Most metals' empty p shells aren't projected on, so their neighbours' counts and shares take in part of that weight."], "values": {"filled_shells": {"Zr 4d": {"electrons_per_atom": 3.1, "centre_eV": -1.6, "lower_mark_eV": -4.2, "upper_mark_eV": -0.5}, "Pd 4d": {"electrons_per_atom": 9.2, "centre_eV": -3.8, "lower_mark_eV": -4.5, "upper_mark_eV": -2.2}, "Ag 4d": {"electrons_per_atom": 9.7, "centre_eV": -5.37, "lower_mark_eV": -5.8, "upper_mark_eV": -4.6}}, "states_at_the_fermi_level_per_eV_per_atom": 0.46, "mean_states_per_eV_per_atom_in_ranges_from_the_fermi_level": {"−1.5 to 0 eV": 0.99, "−0.3 to 0 eV": 0.58, "0 to 0.3 eV": 0.49, "0 to 1.5 eV": 1.01}, "shares_at_the_fermi_level_percent": {"Zr 4d": 68, "Pd 4d": 9, "Ag 4d": 1, "the rest": 22}, "states_at_the_fermi_level_per_eV_per_atom_of_its_element": {"Zr 4d": 0.47, "Pd 4d": 0.24, "Ag 4d": 0.03}}, "structure": {"cell": {"a": 3.297, "c": 11.413}, "sites": [["Zr", "2g", 0, 0, 0.3321], ["Zr", "2h", 0.5, 0.5, 0.1512], ["Pd", "1a", 0, 0, 0], ["Ag", "1d", 0.5, 0.5, 0.5]], "relaxed_in": "r²SCAN", "starting_structure": "a calculated one from the Open Quantum Materials Database"}, "ground_state": {"method": "r²SCAN", "program": "our DFT code", "energy_above_hull_meV_per_atom": 0, "magnetic_order": "none"}, "notes_on_the_results": {"notes": ["Within 1.5 eV of the Fermi level the density of states, per eV and atom and averaged over about 0.1 eV, is highest (2.00) at −0.90 eV. It stays above half of that from −1.28 to −0.73 eV. Within 1.5 eV of the Fermi level it is lowest (0.46) at the Fermi level."]}, "run_times": {"this_property": ["Our DFT code, r²SCAN single point with density of states (6 atoms, 363 k-points, 2,400-point k-mesh for the density of states): 37 s on 4 vCPUs (AMD EPYC)."]}}